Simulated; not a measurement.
{"formula": "Ru2MnSn", "space_group": "Fm-3m", "property": "Bader charges", "method": {"name": "r²SCAN, with Bader's analysis of the density", "program": "our DFT code", "known_error": "In our tests on over 100 crystals, our DFT code's and VASP's mean charges of an element differed by 0.01 e in the median, and by about 0.3 e at most, in perchlorates, where our DFT code's match a calculation with all the electrons."}, "notes": ["A Bader charge is not an oxidation state: in a salt it's usually smaller, and in an alloy it also counts how the atoms share the space.", "Our own script averages the atoms' charges, and gives any maximum of the density on a bond between two like atoms of a non-metal or metalloid to those atoms.", "Electrons between the atoms, as in an electride, count as an atom's unless the density has a maximum there.", "The values leave out spin–orbit coupling.", "The remaining notes are on the crystal's structure and ground state.", "r²SCAN can give a metal moments that are too large, or that the real one lacks, and can choose the wrong order."], "structure": {"cell": {"a": 6.206}, "sites": [["Ru", "8c", 0.25, 0.25, 0.25], ["Mn", "4a", 0, 0, 0], ["Sn", "4b", 0.5, 0.5, 0.5]], "relaxed_in": "r²SCAN", "starting_structure": "a calculated one from the Materials Cloud three-dimensional crystals database, as copied in the data set Massive Atomic Diversity"}, "values": {"mean_charges_e": {"Ru": -0.68, "Mn": 0.79, "Sn": 0.57}, "mean_basin_volumes_Å3": {"Ru": 17.2, "Mn": 10.5, "Sn": 14.9}}, "ground_state": {"method": "r²SCAN", "program": "our DFT code", "energy_above_hull_meV_per_atom": 0, "magnetic_order": "antiferromagnetic"}, "run_times": {"this_property": ["Our DFT code, r²SCAN single point with Bader charges (8 atoms, 864 k-points, spin-polarised): 9 s on 16 vCPUs (AMD EPYC)."]}}